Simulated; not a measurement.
{"formula": "K2La2Ti3O10", "space_group": "I4/mmm", "property": "phonon spectrum", "method": {"name": "harmonic phonons by finite displacements in r²SCAN", "program": "Our DFT code for the forces and phonopy 4.13 for the interpolation, with our own scripts for the force constants and sums", "known_error": "In our tests of r²SCAN, 11 of 136 crystals with a measured structure had an imaginary mode, and in 7 crystals whose lowest mode was at 20i to 73i cm⁻¹, VASP's lay within 9 cm⁻¹ of it."}, "notes": ["The force constants are from frozen waves at 4 distinct wavevectors, on a superlattice that is at least 7 Å across.", "The LO–TO splitting is from Born charges and ε∞ found by perturbation theory in our DFT code with r²SCAN.", "The optical frequencies at Γ are without the shift of the longitudinal modes.", "The zone's boundary is listed only where a wave doubles the cell.", "The dispersion's lines are in the reciprocal axes of the conventional cell, and run from Γ up to the wave that doubles the primitive cell. A point with * is interpolated, which is least sure for the lowest branches, and can make a real mode imaginary. At ζ = 0 the longitudinal modes have their shift for that direction. On a superlattice under 10 Å across, a low mode with * can be off by half or more, as one was in our test of HfVGe.", "A negative frequency is an imaginary one.", "Wavevectors q are in the reciprocal axes of the conventional cell.", "The remaining notes are on the crystal's structure and ground state.", "The gap in r²SCAN is typically 20 to 30% too narrow, by our tests."], "caution": "Some of these results are doubtful; see the notes after them.", "values": {"has_imaginary_modes": true, "most_imaginary_frequency_cm-1": -186, "most_imaginary_at": "q = (1/2, 1/2, 0)", "highest_frequency_cm-1": 884, "optical_frequencies_at_gamma_cm-1": [44, 44, 53, 53, 100, 100, 107, 107, 111, 118, 153, 153, 160, 172, 172, 182, 182, 186, 215, 216, 216, 218, 233, 254, 254, 259, 259, 272, 272, 281, 281, 298, 298, 308, 312, 450, 484, 503, 539, 539, 543, 543, 578, 578, 614, 681, 834, 876], "highest_longitudinal_frequency_at_gamma_cm-1": 884, "frequencies_at_zone_boundary_cm-1": {"q = (1/2, 1/2, 0)": [-186, -133, -132, 72, 81, 102, 104, 110, 114, 123, 125, 127, 130, 130, 130, 153, 160, 178, 181, 225, 229, 237, 250, 253, 253, 318, 342, 343, 383, 383, 421, 422, 424, 425, 426, 438, 438, 464, 464, 486, 487, 487, 491, 509, 532, 571, 722, 722, 810, 813, 848], "q = (1/2, 0, 1/2)": [-98, 78, 84, 85, 96, 100, 121, 122, 133, 133, 134, 150, 152, 161, 167, 174, 175, 177, 211, 217, 219, 233, 236, 275, 275, 279, 285, 295, 301, 305, 344, 345, 345, 346, 371, 400, 409, 459, 479, 506, 513, 515, 534, 540, 553, 556, 682, 683, 798, 804, 807], "q = (0, 0, 1)": [22, 22, 46, 46, 48, 48, 48, 86, 95, 95, 110, 110, 156, 156, 158, 162, 169, 169, 182, 182, 200, 212, 216, 216, 231, 233, 254, 254, 260, 260, 270, 270, 283, 283, 297, 297, 308, 312, 467, 503, 505, 539, 539, 543, 543, 578, 578, 681, 720, 876, 884]}, "dispersion_cm-1": {"(ζ, 0, 0)": {"ζ = 0": [0, 0, 0, 44, 53, 53, 94, 100, 107, 107, 111, 118, 119, 153, 160, 172, 172, 176, 182, 186, 195, 215, 216, 218, 233, 246, 254, 254, 259, 265, 272, 272, 281, 297, 297, 308, 312, 450, 469, 484, 503, 539, 543, 543, 551, 578, 614, 681, 734, 834, 876], "ζ = 1/2*": [-98, 78, 84, 85, 96, 100, 121, 122, 133, 133, 133, 150, 158, 160, 161, 174, 175, 179, 211, 217, 219, 233, 236, 275, 275, 279, 285, 295, 301, 305, 343, 345, 346, 346, 371, 400, 409, 459, 479, 507, 513, 515, 534, 540, 553, 556, 682, 683, 798, 804, 807], "ζ = 1": [22, 22, 46, 46, 48, 48, 48, 86, 95, 95, 110, 110, 156, 156, 158, 162, 169, 169, 182, 182, 200, 212, 216, 216, 231, 233, 254, 254, 260, 260, 270, 270, 283, 283, 297, 297, 308, 312, 467, 503, 505, 539, 539, 543, 543, 578, 578, 681, 720, 876, 884]}, "(ζ, ζ, 0)": {"ζ = 0": [0, 0, 0, 44, 53, 53, 94, 100, 107, 107, 111, 118, 119, 153, 160, 172, 172, 176, 182, 186, 195, 215, 216, 218, 233, 246, 254, 254, 259, 265, 272, 272, 281, 297, 297, 308, 312, 450, 469, 484, 503, 539, 543, 543, 551, 578, 614, 681, 734, 834, 876], "ζ = 1/4*": [34, 64, 72, 87, 93, 98, 99, 108, 112, 116, 117, 126, 139, 141, 158, 168, 192, 193, 217, 218, 234, 236, 238, 245, 256, 292, 297, 299, 311, 329, 337, 337, 347, 368, 375, 378, 400, 448, 457, 484, 504, 511, 513, 546, 551, 568, 677, 702, 800, 810, 823], "ζ = 1/2": [-186, -133, -132, 72, 81, 102, 104, 110, 114, 123, 125, 127, 130, 130, 130, 153, 160, 178, 181, 225, 229, 237, 250, 253, 253, 318, 342, 343, 383, 383, 421, 422, 424, 425, 426, 438, 438, 464, 464, 486, 487, 487, 491, 509, 532, 571, 722, 722, 810, 813, 848]}, "(0, 0, ζ)": {"ζ = 0": [0, 0, 0, 44, 44, 53, 53, 100, 100, 107, 107, 111, 148, 153, 153, 160, 172, 172, 182, 182, 200, 216, 216, 218, 228, 233, 254, 254, 259, 259, 272, 272, 281, 281, 297, 297, 308, 312, 467, 503, 506, 539, 539, 543, 543, 578, 578, 681, 720, 876, 884], "ζ = 1/2*": [15, 15, 30, 44, 44, 51, 51, 97, 97, 100, 109, 109, 154, 154, 154, 160, 170, 170, 182, 182, 200, 215, 216, 216, 230, 233, 254, 254, 260, 260, 271, 271, 282, 282, 297, 297, 308, 312, 467, 503, 506, 539, 539, 543, 543, 578, 578, 681, 720, 876, 884], "ζ = 1": [22, 22, 46, 46, 48, 48, 48, 86, 95, 95, 110, 110, 156, 156, 158, 162, 169, 169, 182, 182, 200, 212, 216, 216, 231, 233, 254, 254, 260, 260, 270, 270, 283, 283, 297, 297, 308, 312, 467, 503, 505, 539, 539, 543, 543, 578, 578, 681, 720, 876, 884]}}, "density_of_states": {"bin_width_cm-1": 50, "percent_of_modes": [1, 8, 15, 11, 10, 10, 6, 7, 4, 5, 7, 4, 0, 2, 1, 1, 5, 0], "percent_imaginary": 2.0}, "mean_frequency_cm-1": null, "zero_point_energy_meV_per_atom": null, "vibrational_entropy_J_per_K_mol_atoms": null, "isochoric_heat_capacity_J_per_K_mol_atoms": null}, "measured": ["Measured: highest zone-centre phonon 875 cm⁻¹ (powder, FT-Raman spectroscopy)."], "structure": {"cell": {"a": 3.881, "c": 29.713}, "sites": [["K", "4e", 0, 0, 0.2922], ["La", "4e", 0, 0, 0.4282], ["Ti", "2a", 0, 0, 0], ["Ti", "4e", 0, 0, 0.1408], ["O", "4c", 0, 0.5, 0], ["O", "4e", 0, 0, 0.0645], ["O", "4e", 0, 0, 0.1995], ["O", "8g", 0, 0.5, 0.1275]], "relaxed_in": "r²SCAN", "starting_structure": "a calculated one from the Materials Project"}, "ground_state": {"method": "r²SCAN", "program": "our DFT code", "energy_above_hull_meV_per_atom": 0, "magnetic_order": "none"}, "notes_on_the_results": {"notes": ["There are imaginary modes at 2 of the 4 wavevectors that were calculated. The lowest calculated mode is 186i cm⁻¹ at q = (1/2, 1/2, 0). It has 100% of its kinetic energy on O, and moves the atoms mostly perpendicular to c. O moves furthest. So the crystal would distort at 0 K, unless zero-point motion prevents it. Heat can make such a structure stable, which harmonic phonons can't show.", "The sums over the modes don't count as values, since they need every mode to be real. With every imaginary mode, which is 2.0% of all, taken as a real one of the same size, the sums over the zone give a mean frequency of 319 cm⁻¹, a zero-point energy of 59.3 meV per atom, and at 298 K an entropy of 22.9 and a heat capacity of 19.9 J/(K·mol of atoms)."]}, "run_times": {"this_property": ["Our DFT code, r²SCAN single point (17 atoms, 200 k-points): 23 s on 4 vCPUs (AMD EPYC).", "Our DFT code, r²SCAN single point, 51 runs: from 21 s (17 atoms, 200 k-points) to 61 s (34 atoms, 100 k-points) on 16 vCPUs (AMD EPYC), summing to 36 min.", "Our DFT code, r²SCAN DFPT permittivity and Born charges with their ground state (17 atoms, 81 k-points, further k-points of its own for the field's response): 32 s on 4 vCPUs (AMD EPYC 9R45).", "phonopy, phonon spectrum and thermal properties from given force constants (17 atoms): 5 s on 4 vCPUs (AMD EPYC).", "phonopy, phonon density of states from given force constants (17 atoms): 3 s on 4 vCPUs (AMD EPYC).", "phonopy, phonon dispersion from given force constants (17 atoms): 2 s on 4 vCPUs (AMD EPYC).", "Together these used 9.8 vCPU-hours."]}}